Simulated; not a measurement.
{"series": "RuF5* + AlCl2* → RuF4* + AlCl2F*, on the clean faces of conductors", "what_changes": "the face", "about": "These values are gathered from the members' own records, and the series may have further members that aren't given here. A pair of members is compared in the methods that have both. The methods disagree on it if two put it in opposite orders, each by more than any stated margin, and it's otherwise too close to tell if one is within that margin. Signs are counted likewise. A percentage is null where the mean size is within the margin. Agreement between methods doesn't show that they're right.", "quantities": [{"quantity": "the reaction's energy, in eV", "methods_and_checks": ["Plane-wave PAW DFT. rev-vdW-DF2 made the structures and vibrations, from starts that learned potentials proposed, and r²SCAN+rVV10, optB88-vdW and RPBE are single points on those structures. optB88-vdW is close kin to rev-vdW-DF2, so their agreement shows little, and RPBE has no dispersion, so it binds large fragments too weakly. A star marks what is adsorbed. Each fragment is alone in its cell on a clean face, where a film that grows is crowded and rough. Energies are electronic, with no zero-point energy unless they say so. Against 9 binding energies of H, O and small molecules on Ru, Rh and Ir, derived from measurements, the mean absolute error was 0.33 eV (29% of the mean size) in rev-vdW-DF2, 0.49 (43%) in r²SCAN+rVV10, 0.33 (29%) in optB88-vdW and 0.29 (25%) in RPBE. In rev-vdW-DF2, all of them were too strong. RPBE's error is mostly that of NH₃ and two alkanes, which it binds too weakly or not at all. In rev-vdW-DF2, 7 differences between them of over 0.2 eV (0.61 on average) were 25% off, and 100% had the right sign. So rev-vdW-DF2 missed our pass mark (0.2 eV and 25%, with differences under 50% off and 85% right in sign). Trends between faces are barely tested. No measured case had a halogen, a precursor or a large ligand, or was on Mo or a compound. In all 26 whole reactions that were checked against tabulated enthalpies (of metal halides, carbonyls and RuO₄), all four methods put the way from the gaseous precursor to the film too far uphill, by a mean 1.6 to 1.9 eV a molecule (47% to 57% of the mean size). Their spread doesn't show this error, and how it's shared among the steps is unknown."], "members": [{"member": "RuAl(100)", "rev-vdW-DF2": -2.65, "r²SCAN+rVV10": -2.85, "optB88-vdW": -2.68, "RPBE": -2.48}, {"member": "RuAl(110)", "note": "RuF4* has a moment, but r²SCAN+rVV10 would make the whole slab a magnet. So that method ran without spin, and its energy includes rev-vdW-DF2's change with spin, of -0.00 eV.", "rev-vdW-DF2": -1.7, "r²SCAN+rVV10": -1.75, "optB88-vdW": -1.74, "RPBE": -1.59}], "agreement": {"margin": 0.05, "all methods but RPBE": {"on_each_member's_sign": {"agree": 2, "disagree": 0}, "on_each_pair's_order": {"agree": 1, "disagree": 0}}, "all methods": {"on_each_member's_sign": {"agree": 2, "disagree": 0}, "on_each_pair's_order": {"agree": 1, "disagree": 0}}, "r²SCAN+rVV10 against rev-vdW-DF2": {"on_each_member's_sign": {"agree": 2, "disagree": 0}, "on_each_pair's_order": {"agree": 1, "disagree": 0}, "mean_difference": -0.125, "mean_absolute_difference_as_percent_of_the_mean_size": 5.7, "mean_absolute_difference_in_changes_between_members_as_percent_of_their_mean_size": 15.8}, "optB88-vdW against rev-vdW-DF2": {"on_each_member's_sign": {"agree": 2, "disagree": 0}, "on_each_pair's_order": {"agree": 1, "disagree": 0}, "mean_difference": -0.035, "mean_absolute_difference_as_percent_of_the_mean_size": 1.6, "mean_absolute_difference_in_changes_between_members_as_percent_of_their_mean_size": 1.1}, "RPBE against rev-vdW-DF2": {"on_each_member's_sign": {"agree": 2, "disagree": 0}, "on_each_pair's_order": {"agree": 1, "disagree": 0}, "mean_difference": 0.14, "mean_absolute_difference_as_percent_of_the_mean_size": 6.4, "mean_absolute_difference_in_changes_between_members_as_percent_of_their_mean_size": 6.3}}}, {"quantity": "the barrier, as the rise from the reactants to the highest of them, the top and the products, in eV", "methods_and_checks": ["Plane-wave PAW DFT. rev-vdW-DF2 made the structures and vibrations, from starts that learned potentials proposed, and r²SCAN+rVV10, optB88-vdW and RPBE are single points on those structures. optB88-vdW is close kin to rev-vdW-DF2, so their agreement shows little, and RPBE has no dispersion, so it binds large fragments too weakly. A star marks what is adsorbed. Each fragment is alone in its cell on a clean face, where a film that grows is crowded and rough. Energies are electronic, with no zero-point energy unless they say so. Against 15 barriers of small molecules on Ru, Rh, Ir and NiAl, derived from measurements (three are those of functionals that match molecular beams, one of them RPBE), the mean absolute error was 0.41 eV (46% of the mean size) in rev-vdW-DF2, 0.50 (55%) in r²SCAN+rVV10, 0.35 (39%) in optB88-vdW and 0.16 (18%) in RPBE. On average rev-vdW-DF2 put the 7 from the gas 0.56 eV (77%) too low, the 5 splittings on the surface 0.29 eV (31%) too low and the 3 recombinations 0.28 eV (22%) too high. In rev-vdW-DF2, 29 differences between them of over 0.2 eV (0.87 on average) were 58% off, and 86% had the right sign. So rev-vdW-DF2 missed our pass mark (0.2 eV and 25%, with differences under 50% off and 85% right in sign). RPBE met it. Trends between faces are barely tested. No measured case had a halogen, a precursor or a large ligand, or was on Mo or a silicide. In all 26 whole reactions that were checked against tabulated enthalpies (of metal halides, carbonyls and RuO₄), all four methods put the way from the gaseous precursor to the film too far uphill, by a mean 1.6 to 1.9 eV a molecule (47% to 57% of the mean size). Their spread doesn't show this error, and how it's shared among the steps is unknown."], "members": [{"member": "RuAl(100)", "rev-vdW-DF2": 0.63, "r²SCAN+rVV10": 0.73, "optB88-vdW": 0.61, "RPBE": 0.72}, {"member": "RuAl(110)", "note": "RuF4* has a moment, but r²SCAN+rVV10 would make the whole slab a magnet. So that method ran without spin, and its energy includes rev-vdW-DF2's change with spin, of -0.00 eV.", "r²SCAN+rVV10": 0.3, "optB88-vdW": 0.42, "RPBE": 0.43}]}]}